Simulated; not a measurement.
{"formula": "V3W5", "space_group": "P4/mmm", "property": "relaxed structure and formation energy", "method": {"name": "r²SCAN", "program": "our DFT code", "known_error": "On alloys and other crystals with few anions or none in our tests, it missed measured formation enthalpies by 0.05 eV per atom and volumes by 1.5% on average. Its competing phases and elements may have used any of our builds. Put on one zero, their energies agreed within 0.13 meV per atom in nine of ten, but about one magnetic run in fifty ended in another state."}, "notes": ["A learned potential took the relaxation's first steps, and DFT finished it. No distortion of lower symmetry was looked for, except any that an order of spins or orbitals brings, so the crystal may be unstable against one.", "The values with spin–orbit coupling rest on a further run, with no atom moved. All the others leave it out. In our tests on six compounds, our DFT code and VASP differed by 0.01 eV per atom on average in the coupling's effect on the formation energy.", "The hull is built from a list of measured and predicted phases of these elements, in the same method. Most of those were relaxed by a learned potential and then loosely by DFT, which in a few left the potential's cell as it was.", "In our tests the cohesive energies of 22 transition metals missed by 0.4 eV per atom on average, and a compound carries its elements' errors in proportion.", "The states at the Fermi level are averaged over about 0.1 eV.", "A label such as V1 counts that element's sites, in the structure's order.", "The formation energy is relative to bcc V and bcc W."], "values": {"formation_energy_eV_per_atom": -0.092, "energy_above_hull_meV_per_atom": 2, "cohesive_energy_eV_per_atom": 6.82, "band_gap_eV": 0.0, "states_at_fermi_level_per_eV_per_atom": 0.47, "unenhanced_sommerfeld_coefficient_mJ_per_K2_per_mol_of_atoms": 1.12, "density_g_per_cm3": 15.03, "volume_Å3_per_atom": 14.8, "magnetic_order": "none", "formation_energy_with_spin_orbit_eV_per_atom": -0.081, "band_gap_with_spin_orbit_eV": 0.0, "states_at_fermi_level_with_spin_orbit_per_eV_per_atom": 0.48, "dimensions_of_bonding": 3, "is_polar": false, "nearest_neighbours_Å": {"V–W": 2.67}, "neighbours": {"V1": "10 W (8 at 2.67 and 2 at 3.12 Å) and 4 V at 3.10 Å", "V2": "9 W (4 at 2.67, 4 at 2.68 and 1 at 3.12 Å) and 5 V (1 at 3.05 and 4 at 3.10 Å)", "W1": "8 V at 2.67 Å and 6 W (2 at 3.06 and 4 at 3.10 Å)", "W2": "5 V (4 at 2.68 and 1 at 3.12 Å) and 9 W (4 at 2.70, 1 at 3.06 and 4 at 3.10 Å)", "W3": "5 V (4 at 2.67 and 1 at 3.12 Å) and 9 W (4 at 2.70, 1 at 3.06 and 4 at 3.10 Å)"}, "lowest_mixture_of_other_formulas": [{"formula": "VW2", "space_group": "I4/mmm", "share_of_atoms": 0.625, "formation_energy_eV_per_atom": -0.096, "structure_is_from": "OQMD"}, {"formula": "V4W5", "space_group": "C2/m", "share_of_atoms": 0.375, "formation_energy_eV_per_atom": -0.09, "structure_is_from": "OQMD"}], "energy_above_that_mixture_meV_per_atom": 2}, "structure": {"cell": {"a": 3.096, "c": 12.359}, "sites": [["V", "1a", 0, 0, 0], ["V", "2h", 0.5, 0.5, 0.3768], ["W", "1b", 0, 0, 0.5], ["W", "2g", 0, 0, 0.2523], ["W", "2h", 0.5, 0.5, 0.124]], "relaxed_in": "r²SCAN", "before_relaxation": {"source": "a calculated one from the Alexandria database", "space_group": "P4/mmm", "cell": {"a": 3.115, "c": 12.428}, "sites": [["V", "1a", 0, 0, 0], ["V", "2h", 0.5, 0.5, 0.3769], ["W", "1b", 0, 0, 0.5], ["W", "2g", 0, 0, 0.2525], ["W", "2h", 0.5, 0.5, 0.1238]]}}, "notes_on_the_results": {"notes": ["Another structure of this formula, one from Alexandria in space group Im-3m, lies 6 meV per atom above the crystal.", "No lower state came from starting with parallel or opposed spins."]}, "run_times": {"relaxation_and_ground_state": ["The learned potential PET-OMat, first guess at the structure, which DFT may not use (8 atoms): 8 s on 4 vCPUs (Intel Xeon).", "Our DFT code, r²SCAN single point, 11 runs: from 5 s (8 atoms, 256 k-points, light settings) to 1.8 min (16 atoms, 128 k-points, spin-polarised, light settings) on 4 vCPUs, summing to 4.7 min.", "Our DFT code, r²SCAN relaxation, 2 runs (8 atoms): 8 s (288 k-points, 5 steps) and 32 s (726 k-points, 4 steps) on 4 vCPUs.", "Our DFT code, r²SCAN single point with band energies (8 atoms, 392 k-points, bands at 198 k-points): 6 s on 16 vCPUs (AMD EPYC).", "Our DFT code, r²SCAN single point with density of states (8 atoms, 200 k-points, 1,600-point k-mesh for the density of states): 19 s on 4 vCPUs (AMD EPYC 7R43).", "Our DFT code, r²SCAN+SOC single point with density of states (8 atoms, 200 k-points, 1,600-point k-mesh for the density of states): 15 s on 16 vCPUs (AMD EPYC).", "Together these used 29 vCPU-minutes."]}}